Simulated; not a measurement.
{"formula": "C26H18Br4CuN4O2", "space_group": "P-1", "property": "band gap", "method": {"name": "HSE06, without phonons or spin–orbit coupling", "program": "dft", "known_error": "In our tests on nine magnetic oxides of copper, HSE06's gap was always wider than the measured one, by 1.4 eV on average."}, "notes": ["Coordinates of k are in the reciprocal axes of the conventional cell.", "The remaining notes are on the crystal's structure and ground state.", "r²SCAN binds monovalent Cu in halides too weakly against divalent Cu and the metal, by 0.3 to 0.5 eV for each Cu atom in our tests against measurement. So it makes the real CuCl, CuBr and CuI unstable, and halides with less Cu too stable.", "r²SCAN+rVV10 can choose the wrong magnetic order, or give one to a crystal that really has none."], "caution": "The crystal's structure or ground state is in some doubt; see the notes after the results.", "structure": {"cell": {"a": 7.782, "b": 8.926, "c": 9.546, "alpha": 80.36, "beta": 72.08, "gamma": 84.75}, "sites": [["N", "2i", 0.0293, 0.9079, 0.8226], ["N", "2i", 0.2194, 0.4346, 0.1016], ["H", "2i", 0.0948, 0.2529, 0.5453], ["H", "2i", 0.1511, 0.5274, 0.1425], ["H", "2i", 0.189, 0.3987, 0.0172], ["H", "2i", 0.2777, 0.8825, 0.1777], ["H", "2i", 0.2917, 0.89, 0.9595], ["H", "2i", 0.3597, 0.074, 0.5356], ["H", "2i", 0.3699, 0.5792, 0.6443], ["H", "2i", 0.4496, 0.8917, 0.3535], ["H", "2i", 0.4361, 0.2203, 0.9775], ["Cu", "1a", 0, 0, 0], ["C", "2i", 0.0452, 0.1673, 0.3629], ["C", "2i", 0.0941, 0.0674, 0.2585], ["C", "2i", 0.136, 0.1752, 0.4641], ["C", "2i", 0.1465, 0.8014, 0.7653], ["C", "2i", 0.2407, 0.9656, 0.2535], ["C", "2i", 0.2846, 0.0737, 0.4572], ["C", "2i", 0.3054, 0.7389, 0.8021], ["C", "2i", 0.335, 0.9708, 0.3547], ["C", "2i", 0.3651, 0.7948, 0.9071], ["C", "2i", 0.3733, 0.3809, 0.1322], ["C", "2i", 0.4103, 0.6231, 0.7279], ["C", "2i", 0.4327, 0.4321, 0.2411], ["C", "2i", 0.4812, 0.2644, 0.0588], ["O", "2i", 0.1069, 0.7505, 0.6532], ["Br", "2i", 0.13, 0.2357, 0.8431], ["Br", "2i", 0.286, 0.5774, 0.3541]], "relaxed_in": "r²SCAN+rVV10", "starting_structure": "a measured one from the Crystallography Open Database"}, "values": {"band_gap_eV": 1.81, "gap_type": "direct", "valence_top_at": "zone-boundary point k = (0.5, 0.5, 0)", "conduction_bottom_at": "zone-boundary point k = (0.5, 0.5, 0)", "least_direct_gap_eV": 1.81, "sizes_of_the_largest_moments_within_atomic_spheres_μB": {"Cu": 0.61, "Br": 0.1}}, "ground_state": {"method": "r²SCAN+rVV10", "program": "dft", "energy_above_hull_meV_per_atom": 270, "band_gap_eV": 0.72, "magnetic_order": "ferromagnetic", "kind_of_order_is_decided_in_this_method": false}, "notes_on_the_results": {"notes": ["Both edges belong to the minority spin.", "The valence bands are as high at the zone-boundary point k = (0.5, 0, 0.5), to within 0.01 eV.", "The remaining notes are on the crystal's structure and ground state.", "Its volume ends 6% smaller than in the measured structure from which it began. The calculation leaves out thermal and zero-point expansion.", "The magnetic order is undecided, since the lowest states are too close to rank with confidence. The spins lie 7.8 Å or more apart and hardly couple, so they would be paramagnetic at all but the lowest temperatures."]}, "run_times": {"this_property": ["HSE06 single point with band energies (55 atoms, 12 k-points, bands at 6 k-points, spin-polarised): 88 s on 32 vCPUs (Intel Xeon)."]}}